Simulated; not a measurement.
{"formula": "K3PmBi2Se6", "space_group": "C2/m", "property": "orbital make-up of the electronic states", "method": {"name": "r²SCAN+rVV10, with Löwdin's projections of the states", "program": "our DFT code", "known_error": "In our tests on 61 crystals, our DFT code and VASP agreed within 0.05 eV on a centre and 1 point on a share nine times in ten, but another choice of orbitals often changes a share by 10 to 60% of itself, and typically moves a centre by 0.1 eV, or by 0.3 for an early metal's d and 0.7 for a metal's p."}, "notes": ["Our DFT code projects the states on free atoms' orbitals, made orthogonal by Löwdin's method, and our own script averages over energy, so counts and shares are approximate.", "A shell's centre is the mean energy of the middle 80% of its filled states, over all its element's atoms, and its marks are the means around their 10% and 90% points. Its count includes its share of the bonds, so a formally empty shell has one too.", "Energies are from the valence-band top, and states are counted down to −17 eV. A shell may have gaps between its marks, so its centre is a mean and needn't be a level. Weight in a distant band can pull a mark far out, and the centre too.", "The shares of the highest filled and the lowest empty state are means over any states that are degenerate with them. Those within 0.3 eV can differ, since a flatter band nearby can outweigh that state.", "The rest of the states lies in shells that aren't named, such as most elements' outer s, or in no orbital, as between the atoms. Most metals' empty p shells aren't projected on, so their neighbours' counts and shares take in part of that weight.", "The d shell of Pm is wide enough to take in part of the neighbours' states, so its weight in the filled states can be too high.", "These states are calculated without spin–orbit coupling, which would split Bi 6p and Se 4p.", "The remaining notes are on the crystal's structure and ground state.", "Pm is calculated as trivalent, with its 4f electrons held in the core, so their moment and levels are left out. Its PAW file is pslibrary's, regenerated with an added f projector that was set by agreement with VASP.", "Without spin–orbit coupling, the gap in r²SCAN+rVV10 of a compound of Pb, Bi or Po can be far wider than the real one, as it is in PbTe and Bi₂Te₃.", "With spin–orbit coupling a gap in r²SCAN+rVV10 is usually too narrow, so it needn't be nearer the real one than the gap without.", "The ground state's values with spin–orbit coupling are our DFT code's without it, plus the changes that VASP finds in r²SCAN, since our DFT code can't add it with our PAW files that hold 4f electrons in the core."], "caution": "The crystal's structure or ground state is in some doubt; see the notes after the results.", "values": {"filled_shells": {"K 3p": {"electrons_per_atom": 6.0, "centre_eV": -13.15, "lower_mark_eV": -13.3, "upper_mark_eV": -12.9}, "Pm 5d": {"electrons_per_atom": 1.8, "centre_eV": null, "lower_mark_eV": null, "upper_mark_eV": -0.6}, "Bi 6s": {"electrons_per_atom": 2.0, "centre_eV": -9.69, "lower_mark_eV": -12.7, "upper_mark_eV": -3.1}, "Bi 6p": {"electrons_per_atom": 2.2, "centre_eV": null, "lower_mark_eV": null, "upper_mark_eV": -2.0}, "Se 4p": {"electrons_per_atom": 4.8, "centre_eV": -1.44, "lower_mark_eV": -3.2, "upper_mark_eV": -0.4}}, "shares_within_0.3_eV_of_the_valence_band_top_percent": {"Se 4p": 84, "Bi 6s": 11, "Pm 5d": 3, "Bi 6p": 1, "the rest": 2}, "shares_within_0.3_eV_of_the_conduction_band_bottom_percent": {"Bi 6p": 56, "Se 4p": 21, "Pm 5d": 1, "the rest": 21}, "shares_of_the_highest_filled_state_percent": {"Se 4p": 86, "Bi 6s": 12, "the rest": 2}, "shares_of_the_lowest_empty_state_percent": {"Bi 6p": 54, "Se 4p": 19, "the rest": 26}}, "structure": {"cell": {"a": 7.401, "b": 12.82, "c": 7.979, "beta": 108}, "sites": [["K", "2a", 0, 0, 0], ["K", "4g", 0, 0.332, 0], ["Pm", "2d", 0, 0.5, 0.5], ["Bi", "4h", 0, 0.1666, 0.5], ["Se", "4i", 0.2385, 0, 0.7149], ["Se", "8j", 0.2379, 0.3334, 0.7144]], "relaxed_in": "r²SCAN+rVV10", "starting_structure": "a calculated one from the Alexandria database"}, "ground_state": {"method": "r²SCAN+rVV10", "program": "our DFT code", "energy_above_hull_meV_per_atom": 0, "magnetic_order_without_4f_moments": "none"}, "notes_on_the_results": {"notes": ["Part of Pm 5d lies far down, among the s bands, which pull its lower mark down to −10.7 eV, and can pull its centre too, which comes out at −2.53 eV, so neither is given as a value.", "Part of Bi 6p lies far down, among the s bands, which pull its lower mark down to −9.8 eV, and can pull its centre too, which comes out at −3.37 eV, so neither is given as a value.", "The highest energy at which K 3p holds most of the states is −12.93 eV, with no empty range between that and the next filled states.", "The remaining notes are on the crystal's structure and ground state.", "The ground state's band edges weren't searched for again with spin–orbit coupling, so its gap with that may be too wide."]}, "run_times": {"this_property": ["Our DFT code, r²SCAN+rVV10 single point with density of states (12 atoms, 4×4×4 k-mesh, 648-point k-mesh for the density of states): 27 s on 16 vCPUs (AMD EPYC)."]}}